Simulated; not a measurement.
{"formula": "TiV(PO4)3", "space_group": "R3c", "property": "effective masses", "method": {"name": "r²SCAN without spin–orbit coupling or phonons, as the bare bands' conductivity masses, averaged over each edge's carriers at 300 K", "program": "The DFT code and BoltzTraP2 26.3.1"}, "notes": ["A carrier's mass is the harmonic mean over directions.", "The distance to the next band is the least at one k-point, among the states within 0.1 eV of the edge.", "Coordinates of k are in the reciprocal axes of the conventional cell.", "The remaining notes are on the crystal's structure and ground state.", "The gap in r²SCAN is typically 20 to 30% too narrow, by our tests."], "caution": "Some of these results are doubtful; see the notes after them.", "structure": {"cell": {"a": 8.473, "c": 21.513}, "sites": [["Ti", "6a", 0, 0, 0.0005], ["V", "6a", 0, 0, 0.2225], ["P", "18b", 0.0567, 0.3834, 0.2784], ["O", "18b", 0.0215, 0.1936, 0.5539], ["O", "18b", 0.0417, 0.1936, 0.2698], ["O", "18b", 0.1538, 0.4681, 0.6194], ["O", "18b", 0.1751, 0.4681, 0.3362]], "relaxed_in": "r²SCAN", "starting_structure": "a calculated one from the Materials Project"}, "values": {"electron_mass_mₑ": 5.1, "electron_masses_by_direction_mₑ": {"in the ab plane": 5.5, "along c": 4.4}, "electron_density_of_states_mass_mₑ": 10, "effective_density_of_conduction_states_at_300_K_per_cm3": 8.2e+20, "conduction_bottom_at": "zone-boundary point k = (0, 0.5, 1)", "distance_to_the_next_conduction_band_eV": 0.0, "hole_mass_mₑ": 5.5, "hole_masses_by_direction_mₑ": {"in the ab plane": 5.7, "along c": 5.2}, "hole_density_of_states_mass_mₑ": 8.2, "effective_density_of_valence_states_at_300_K_per_cm3": 5.9e+20, "valence_top_at": "Γ", "distance_to_the_next_valence_band_eV": 0.0}, "ground_state": {"method": "r²SCAN", "program": "dft", "energy_above_hull_meV_per_atom": 34, "magnetic_order": "none"}, "notes_on_the_results": {"on_the_method": {"known_error": "We have no test on bands as narrow as its electrons' and holes', whose masses depend strongly on the functional, and whose real carriers often hop as small polarons."}}, "run_times": {"this_property": ["r²SCAN single point with band energies, 6 runs (34 atoms, 3×3×3 k-mesh): from 12 s (bands at 19 k-points) to 99 s (bands at 320 k-points) on 16 vCPUs (AMD EPYC), summing to 5.6 min.", "BoltzTraP2, band interpolation and Boltzmann transport (34 atoms, 13 bands, 370 irreducible k-points): 16 s on 4 vCPUs (AMD EPYC).", "Together these used 90 vCPU-minutes."]}}